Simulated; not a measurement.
{"formula": "Ba3Au4Ge2", "space_group": "C2/m", "property": "relaxed structure and formation energy", "method": {"name": "r²SCAN", "program": "dft", "known_error": "On alloys and other crystals with few anions or none in our tests, it missed measured formation enthalpies by 0.05 eV per atom and volumes by 1.5% on average. Its competing phases and elements may have used any of our builds. Put on one zero, their energies agreed within 0.13 meV per atom in nine of ten, but about one magnetic run in fifty ended in another state."}, "notes": ["A learned potential took the relaxation's first steps, and DFT finished it. No distortion of lower symmetry was looked for, except any that an order of spins or orbitals brings, so the crystal may be unstable against one.", "The values with spin–orbit coupling rest on a further run, with no atom moved. All the others leave it out.", "The hull is built from a list of measured and predicted phases of these elements, in the same method. Most of those were relaxed by a learned potential and then loosely by DFT, which in a few left the potential's cell as it was.", "In our tests the cohesive energies of 22 transition metals missed by 0.4 eV per atom on average, and a compound carries its elements' errors in proportion.", "The states at the Fermi level are averaged over about 0.1 eV.", "A label such as Ba1 counts that element's sites, in the structure's order.", "The formation energy is relative to bcc Ba, fcc Au and diamond Ge.", "Our list of phases has no other structure of this formula, so none was compared."], "structure": {"cell": {"a": 12.28, "b": 4.582, "c": 9.214, "beta": 99.58}, "sites": [["Ba", "2a", 0, 0, 0], ["Ba", "4i", 0.3309, 0, 0.3316], ["Au", "4i", 0.0564, 0, 0.3802], ["Au", "4i", 0.2841, 0, 0.9302], ["Ge", "4i", 0.3949, 0, 0.7136]], "relaxed_in": "r²SCAN", "before_relaxation": {"source": "a calculated one from the Alexandria database", "space_group": "C2/m", "cell": {"a": 12.366, "b": 4.651, "c": 9.306, "beta": 100.15}, "sites": [["Ba", "2a", 0, 0, 0], ["Ba", "4i", 0.3312, 0, 0.3317], ["Au", "4i", 0.0572, 0, 0.3802], ["Au", "4i", 0.2849, 0, 0.9305], ["Ge", "4i", 0.3957, 0, 0.7135]]}}, "values": {"formation_energy_eV_per_atom": -0.737, "energy_above_hull_meV_per_atom": 41, "cohesive_energy_eV_per_atom": 3.8, "band_gap_eV": 0.0, "states_at_fermi_level_per_eV_per_atom": 0.54, "unenhanced_sommerfeld_coefficient_mJ_per_K2_per_mol_of_atoms": 1.28, "density_g_per_cm3": 8.74, "volume_Å3_per_atom": 28.4, "magnetic_order": "none", "formation_energy_with_spin_orbit_eV_per_atom": -0.741, "band_gap_with_spin_orbit_eV": 0.0, "states_at_fermi_level_with_spin_orbit_per_eV_per_atom": 0.57, "dimensions_of_bonding": 3, "is_polar": false, "nearest_neighbours_Å": {"Au–Ge": 2.55, "Ba–Au": 3.45}, "neighbours": {"Ba1": "8 Au (2 at 3.46, 4 at 3.48 and 2 at 3.65 Å) and 4 Ge at 3.57 Å", "Ba2": "8 Au at 3.45 to 3.65 Å and 4 Ge (1 at 3.46, 1 at 3.48 and 2 at 3.57 Å)", "Au1": "2 Ge at 2.55 Å, 1 Au at 2.79 Å and 6 Ba at 3.46 to 3.60 Å", "Au2": "1 Ge at 2.60 Å, 2 Au at 2.82 Å and 6 Ba (2 at 3.45, 2 at 3.48 and 2 at 3.65 Å)", "Ge": "3 Au (2 at 2.55 and 1 at 2.60 Å) and 6 Ba (1 at 3.46, 1 at 3.48 and 4 at 3.57 Å)"}, "lowest_mixture_of_other_formulas": [{"formula": "BaAu2", "space_group": "P6/mmm", "share_of_atoms": 0.556, "formation_energy_eV_per_atom": -0.816, "structure_is_from": "the Materials Project"}, {"formula": "Ba2AuGe3", "space_group": "Fmmm", "share_of_atoms": 0.444, "formation_energy_eV_per_atom": -0.731, "structure_is_from": "OQMD"}], "energy_above_that_mixture_meV_per_atom": 41}, "notes_on_the_results": {"notes": ["The relaxed crystal is itself among the listed phases, one from Alexandria.", "No lower state came from starting with parallel or opposed spins. The first, coarse run had moments, which died in the relaxation."]}, "run_times": {"relaxation_and_ground_state": ["The learned potential PET-MAD, first guess at the structure, which DFT may not use (9 atoms): 11 s on 4 vCPUs (AMD EPYC).", "r²SCAN single point, 4 runs (9 atoms): from 16 s (162 k-points, light settings) to 21 s (50 k-points, spin-polarised) on 4 vCPUs (AMD EPYC), summing to 75 s.", "r²SCAN single point, 9 runs: from 10 s (9 atoms, 162 k-points, spin-polarised, light settings) to 36 s (18 atoms, 96 k-points, spin-polarised, light settings) on 16 vCPUs (AMD EPYC), summing to 3.1 min.", "r²SCAN relaxation, 3 runs (9 atoms): from 23 s (384 k-points, 5 steps) to 35 s (162 k-points, spin-polarised, 6 steps) on 16 vCPUs (AMD EPYC), summing to 89 s.", "r²SCAN single point with band energies (9 atoms, 200 k-points, bands at 234 k-points): 21 s on 16 vCPUs (AMD EPYC).", "r²SCAN single point with density of states (9 atoms, 80 k-points, 640-point k-mesh for the density of states): 18 s on 16 vCPUs (AMD EPYC).", "r²SCAN+SOC single point with density of states (9 atoms, 80 k-points, 640-point k-mesh for the density of states): 53 s on 16 vCPUs (AMD EPYC).", "Together these used 1.7 vCPU-hours."]}}